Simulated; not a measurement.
{"film": "amorphous In–Ga–Zn oxide (In:Ga:Zn = 5:1:3)", "defect": "an oxygen vacancy", "method": "Plane-wave PAW DFT in VASP 6.6.1, with the potentials In_d, Ga_d_GW, Zn, O and H, at 450 eV, in a periodic amorphous cell of about 72 metal atoms, made self-consistent at the one k-point (¼, ¼, ¼). Each run begins with a rough one in PBEsol, which in a charged cell gives a BRMIX warning, as it starts from neutral atoms. Every run is a single point at a structure that r²SCAN relaxed in our DFT code, in a cell that a learned potential had quenched. A defect's structure is a minimum from a search about one site. It needn't be the lowest there, nor its charge the stable one. The cell has one defect for about 100 O, and a uniform background cancels any charge. Its O are matched to the perfect film's by the least movement, which also names any vacant site, and a distance from the defect is from the nearest of that site and its H. The O K edge is the absorption of X-rays by one O's 1s electron, in the dipole approximation, as the mean of three polarisations. The cell is made self-consistent, without spin, with a whole 1s electron or half of one taken from that O and from the cell, in the meta-GGA r²SCAN or LAK. With that density held, the empty levels are found at four special k-points. A line's energy is its level, plus the cost in total energy of the whole hole in the same functional, plus one constant for each method, which puts crystalline ZnO's highest peak at 537.6 eV, the median of seven published spectra, which span 1.1 eV. Lines are Gaussians, 1 eV wide at half height, and there are no vibrations or excitations of a second electron. Everything is for 528 to 548 eV. The edge is where the cross-section first reaches 0.25 Mb, the mean energy is weighted by it, and a peak is a maximum that stands out by 3% of the highest. An initial-state shift is the depth of r²SCAN's 1s level with no hole, less the mean in the perfect cell. For that, the levels of the half of the atoms that lie furthest from the defect are aligned with the perfect cell's. The O is the hydroxyl's, or at a vacancy the one within 4 Å whose level the vacancy changes most, up or down. It's compared with the O at the same site of the perfect film. A film's spectrum would be the mean over all its O. The initial-state shifts aren't corrected for the charged defect's periodic images or background. In, Ga and Zn count as bonded to O within 2.65, 2.35 and 2.5 Å, and to H within 2.45, 2.2 and 2.25, and H to O within 1.3.", "film's_making": "The film is modelled by 6 cubic, periodic and stoichiometric cells of 168 atoms, with no surface and no hydrogen of their own. A learned potential cooled each from a melt, at 10 K/ps from 1,900 to 700 K, at no pressure. 2 more of this film's cells were dropped for beginning to crystallise. r²SCAN relaxed the cells to zero pressure, though a cube keeps a shear stress of about 1 GPa, and aged them: it put a vacancy (neutral, and +2) or a proton at each O, or a hydride beside each metal atom, relaxed, undid that and relaxed again, and kept any form that was over 0.04 eV lower with no O–O or metal–metal bond. A wider search can still find lower ones. A sputtered or ALD film isn't made so, and its structure may differ.", "known_errors": "At three sites in r²SCAN with a whole hole, a 3×3×3 mesh in place of the four k-points changed the cross-section by 1% on average, and moved the edge and peaks by at most 0.1 eV, though a faint peak can come or go. No larger cell was tried, and no second code has repeated a spectrum.", "lab_check": "Six measured peaks of crystalline β-Ga₂O₃, In₂O₃ and Mg(OH)₂ were compared with our nearest ones. On the scale that we had fixed beforehand, from the highest peaks of ZnO and MgO, r²SCAN's with a whole hole were 1.0 eV off on average, or 30% of the peaks' spacing, which misses our bar of 15%. That matched different peaks of MgO, so after seeing the spectra we set the scale here on ZnO alone. On it the miss is 0.5 eV (15%) with a whole hole in either functional, which is no fresh test. Half a hole does as well on the oxides, but gives no separate first peak in the hydroxide. The heights weren't checked, and we found no measured spectrum of a film like these or of a defect.", "series": "O K edges: oxygen vacancies in amorphous In–Ga–Zn oxide (In:Ga:Zn = 5:1:3)", "cell": {"name": "cell 6, site 78, from a later search", "atoms_with_no_defect": "In40 Ga8 Zn24 O96", "side_Å": 12.89, "film's_density_g/cm³": 6.31}, "charge": "+2", "metals_about_the_vacant_site_in_the_perfect_film": "In2Zn2", "atoms_within_4_Å_of_the_defect_or_described_below,_by_their_numbers_in_this_cell,_xyz_in_Å": "the vacant site: 0.00 0.00 0.00; O 150: 0.63 -1.30 1.17; In 31: -0.24 0.91 1.84; O 117: 0.90 1.36 -1.45; Zn 61: 1.39 -0.49 -1.93; In 11: -0.21 -2.54 -0.25; O 97: -1.73 -1.61 -1.26; O 115: -2.24 0.34 1.47; Zn 54: 2.31 1.54 -0.01; O 160: 1.88 0.94 1.85; Zn 51: -0.75 2.43 -1.20; O 83: 2.81 -0.32 -0.53; O 151: -0.56 2.84 0.71; Zn 67: 2.53 -0.86 1.36; In 34: -3.22 -0.24 -0.39; O 132: -2.49 1.59 -1.54; O 165: 1.28 -2.39 -1.98; O 99: -0.63 -0.57 3.63; In 7: 0.38 -2.34 3.04; O 143: -0.94 -3.45 1.79", "about_this_form": ["A wider search in r²SCAN has since found a lower form at this site and charge.", "The film doesn't go back once this defect is undone, so its changes include a lasting rearrangement."], "O": "atom 165", "is": "the most changed O within 4 Å", "neighbours_(and_how_many_O_each_metal_has)": "Zn at 1.90 Å (4 O), Zn at 2.01 Å (4 O), Zn at 2.03 Å (4 O), In at 2.29 Å (5 O)", "from_the_defect_Å": 3.36, "in_the_perfect_film": "Zn at 1.90 Å (4 O), Zn at 1.94 Å (4 O), Zn at 1.95 Å (4 O), In at 2.64 Å (6 O)", "moved_from_there_Å": 0.34, "initial-state_shift_in_r²SCAN_eV": -0.21, "of_which_the_change_from_the_perfect_film_eV": 0.35, "absorption_in_the_perfect_film": {"cross-section_in_Mb_at_every_0.5_eV_from_528_eV": {"r²SCAN, whole hole": "0.00 0.00 0.00 0.00 0.01 0.04 0.09 0.17 0.31 0.53 0.85 1.12 1.03 0.85 0.71 0.70 0.78 0.86 0.82 0.66 0.54 0.52 0.53 0.49 0.43 0.41 0.43 0.45 0.44 0.43 0.40 0.36 0.35 0.35 0.37 0.42 0.42 0.40 0.40 0.40 0.40", "r²SCAN, half a hole": "0.00 0.00 0.00 0.02 0.05 0.08 0.12 0.19 0.30 0.48 0.79 0.99 0.96 0.85 0.87 0.99 1.03 1.05 0.95 0.78 0.71 0.71 0.67 0.58 0.53 0.54 0.56 0.55 0.54 0.50 0.45 0.42 0.40 0.40 0.47 0.49 0.46 0.46 0.45 0.44 0.46", "LAK, whole hole": "0.00 0.00 0.00 0.00 0.02 0.05 0.10 0.19 0.34 0.57 0.90 1.12 1.00 0.81 0.67 0.66 0.73 0.82 0.78 0.63 0.52 0.51 0.52 0.48 0.42 0.39 0.41 0.43 0.42 0.41 0.38 0.34 0.34 0.34 0.36 0.41 0.41 0.38 0.39 0.39 0.39"}, "peaks_in_eV_(and_Mb)": {"r²SCAN, whole hole": "533.6 (1.13), 536.6 (0.87), 541.4 (0.45)", "r²SCAN, half a hole": "533.6 (1.00), 536.4 (1.05), 545.3 (0.49)", "LAK, whole hole": "533.5 (1.12), 536.6 (0.83), 541.4 (0.43), 545.7 (0.42)"}, "edge_eV": {"r²SCAN, whole hole": 531.83, "r²SCAN, half a hole": 531.8, "LAK, whole hole": 531.75}, "mean_energy_eV": {"r²SCAN, whole hole": 538.5, "r²SCAN, half a hole": 538.67, "LAK, whole hole": 538.42}}, "absorption_with_the_defect": {"cross-section_in_Mb_at_every_0.5_eV_from_528_eV": {"r²SCAN, whole hole": "0.00 0.00 0.00 0.00 0.01 0.03 0.09 0.21 0.38 0.60 0.87 1.12 1.09 0.78 0.54 0.52 0.62 0.79 0.89 0.75 0.63 0.57 0.55 0.56 0.53 0.51 0.50 0.49 0.47 0.48 0.50 0.46 0.41 0.38 0.35 0.33 0.35 0.37 0.38 0.37 0.35", "r²SCAN, half a hole": "0.00 0.00 0.00 0.01 0.04 0.08 0.15 0.24 0.35 0.51 0.82 1.14 1.15 0.88 0.71 0.68 0.74 0.91 0.95 0.85 0.78 0.74 0.75 0.70 0.66 0.63 0.62 0.58 0.55 0.60 0.59 0.53 0.50 0.46 0.42 0.42 0.44 0.46 0.45 0.42 0.39", "LAK, whole hole": "0.00 0.00 0.00 0.00 0.01 0.04 0.12 0.25 0.45 0.69 0.94 1.09 0.95 0.65 0.51 0.52 0.61 0.78 0.85 0.71 0.59 0.54 0.53 0.55 0.52 0.49 0.48 0.47 0.45 0.45 0.47 0.44 0.39 0.36 0.33 0.32 0.35 0.37 0.39 0.36 0.34"}, "peaks_in_eV_(and_Mb)": {"r²SCAN, whole hole": "533.7 (1.15), 536.9 (0.89), 547.0 (0.38)", "r²SCAN, half a hole": "533.7 (1.20), 536.8 (0.96), 542.7 (0.60), 546.6 (0.46)", "LAK, whole hole": "533.5 (1.09), 536.9 (0.86), 547.0 (0.39)"}, "edge_eV": {"r²SCAN, whole hole": 531.64, "r²SCAN, half a hole": 531.54, "LAK, whole hole": 531.5}, "mean_energy_eV": {"r²SCAN, whole hole": 538.53, "r²SCAN, half a hole": 538.73, "LAK, whole hole": 538.46}}, "change_from_the_perfect_film_eV": {"edge": {"r²SCAN, whole hole": -0.18, "r²SCAN, half a hole": -0.26, "LAK, whole hole": -0.25}, "mean energy": {"r²SCAN, whole hole": 0.03, "r²SCAN, half a hole": 0.06, "LAK, whole hole": 0.04}}, "run_times": ["r²SCAN ground state, with core levels and field gradients, in VASP, 2 runs (167 to 168 atoms): 701 to 766 s each on 16 vCPUs (AMD EPYC).", "r²SCAN single point with a core hole, and its absorption at that density, in VASP, 2 runs (167 to 168 atoms): 2,011 to 2,259 s each on 16 vCPUs (AMD EPYC, Intel Xeon).", "r²SCAN single point with half a core hole, and its absorption at that density, in VASP, 2 runs (167 to 168 atoms): 2,417 to 3,224 s each on 16 vCPUs (AMD EPYC, Intel Xeon).", "LAK single point with a core hole, and its absorption at that density, in VASP, 2 runs (167 to 168 atoms): 2,233 to 2,487 s each on 16 vCPUs (AMD EPYC, Intel Xeon).", "LAK ground state, with core levels and field gradients, in VASP, 2 runs (167 to 168 atoms): 709 to 1,006 s each on 16 vCPUs (AMD EPYC, Intel Xeon)."]}